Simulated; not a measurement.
{"series": "on α-cristobalite SiO₂(101) with 4.9 single silanols per nm²: first HfCp(NMe₂)₃ binds at O–H and loses NMe₂ as HNMe₂; and in this step NH₃ replaces the grafted group's L with NH₂, releasing HL", "what_changes": "which ligand L reacts", "about": "These values are gathered from the members' own records, and the series may have further members that aren't given here. A pair of members is compared in the methods that have both. The methods disagree on it if two put it in opposite orders, each by more than any stated margin, and it's otherwise too close to tell if one is within that margin. Signs are counted likewise. A percentage is null where the mean size is within the margin. Agreement between methods doesn't show that they're right.", "quantities": [{"quantity": "the barrier from the lowest earlier minimum on the surface to the saddle, in eV"}, {"quantity": "the largest rise on the whole way from the reactants to the products, any desorption included, in eV"}, {"quantity": "the saddle's energy from the gas, in eV"}, {"quantity": "the adsorption energy, in eV", "methods_and_checks": ["Plane-wave PAW DFT on slabs in the DFT code, with no zero-point terms. A learned potential proposed the structures, r²SCAN+rVV10 converged them, and any other method is a single point on those. This sort of step missed our check against measurements. Against 4 measured apparent activation energies, of silanes with silica's OH and of water with Al–CH₃, with zero-point terms added, r²SCAN+rVV10 was off by 0.27 eV on average (31% of their mean size), and too low in 2. On the same structures the error was 0.26 eV (30%) in HSE06-D3(BJ), 0.28 eV (33%) in rev-vdW-DF2, 0.48 eV (56%) in RPBE. Of 5 differences over 0.3 eV between those cases, r²SCAN+rVV10 had the right sign in 3, and was off by 0.45 eV (55%) on average. One reference was measured in supercritical CO₂, and one is our slope through two measured rates. No barrier of a metal precursor, or on a nitride, was checked. As a rough test of energies, one molecule's ligand exchanges in r²SCAN+rVV10 released this share of a whole cycle's measured heat, which includes the film's condensation: 72% for Al₂O₃. RPBE has no dispersion term, so can put a state that dispersion binds, as it does a large adsorbed molecule, far too high. The methods' agreement is therefore also counted without it."], "members": [{"member": "Cp", "note": "Its own record lists a doubt. Its path starts with a bond already parted, so its barrier may be only a later part's.", "r²SCAN+rVV10": -0.74, "HSE06-D3(BJ)": -0.73, "rev-vdW-DF2": -0.7, "RPBE": -0.33, "ωB97M-V": -0.67}, {"member": "NMe₂", "note": "Its own record lists a doubt.", "r²SCAN+rVV10": -0.74, "HSE06-D3(BJ)": -0.73, "rev-vdW-DF2": -0.7, "RPBE": -0.32, "ωB97M-V": -0.67}], "agreement": {"margin": 0.03, "all methods but RPBE": {"on_each_member's_sign": {"agree": 2, "disagree": 0}, "on_each_pair's_order": {"agree": 0, "disagree": 0, "too_close_to_tell": 1}}, "all methods": {"on_each_member's_sign": {"agree": 2, "disagree": 0}, "on_each_pair's_order": {"agree": 0, "disagree": 0, "too_close_to_tell": 1}}, "HSE06-D3(BJ) against r²SCAN+rVV10": {"on_each_member's_sign": {"agree": 2, "disagree": 0}, "on_each_pair's_order": {"agree": 0, "disagree": 0, "too_close_to_tell": 1}, "mean_difference": 0.01, "mean_absolute_difference_as_percent_of_the_mean_size": 1.4, "mean_absolute_difference_in_changes_between_members_as_percent_of_their_mean_size": null}, "rev-vdW-DF2 against r²SCAN+rVV10": {"on_each_member's_sign": {"agree": 2, "disagree": 0}, "on_each_pair's_order": {"agree": 0, "disagree": 0, "too_close_to_tell": 1}, "mean_difference": 0.04, "mean_absolute_difference_as_percent_of_the_mean_size": 5.4, "mean_absolute_difference_in_changes_between_members_as_percent_of_their_mean_size": null}, "ωB97M-V against r²SCAN+rVV10": {"on_each_member's_sign": {"agree": 2, "disagree": 0}, "on_each_pair's_order": {"agree": 0, "disagree": 0, "too_close_to_tell": 1}, "mean_difference": 0.07, "mean_absolute_difference_as_percent_of_the_mean_size": 9.5, "mean_absolute_difference_in_changes_between_members_as_percent_of_their_mean_size": null}, "RPBE against r²SCAN+rVV10": {"on_each_member's_sign": {"agree": 2, "disagree": 0}, "on_each_pair's_order": {"agree": 0, "disagree": 0, "too_close_to_tell": 1}, "mean_difference": 0.415, "mean_absolute_difference_as_percent_of_the_mean_size": 56.1, "mean_absolute_difference_in_changes_between_members_as_percent_of_their_mean_size": null}}}, {"quantity": "the reaction energy, in eV", "methods_and_checks": ["Plane-wave PAW DFT on slabs in the DFT code, with no zero-point terms. A learned potential proposed the structures, r²SCAN+rVV10 converged them, and any other method is a single point on those. This sort of step missed our check against measurements. Against 4 measured apparent activation energies, of silanes with silica's OH and of water with Al–CH₃, with zero-point terms added, r²SCAN+rVV10 was off by 0.27 eV on average (31% of their mean size), and too low in 2. On the same structures the error was 0.26 eV (30%) in HSE06-D3(BJ), 0.28 eV (33%) in rev-vdW-DF2, 0.48 eV (56%) in RPBE. Of 5 differences over 0.3 eV between those cases, r²SCAN+rVV10 had the right sign in 3, and was off by 0.45 eV (55%) on average. One reference was measured in supercritical CO₂, and one is our slope through two measured rates. No barrier of a metal precursor, or on a nitride, was checked. As a rough test of energies, one molecule's ligand exchanges in r²SCAN+rVV10 released this share of a whole cycle's measured heat, which includes the film's condensation: 72% for Al₂O₃. RPBE has no dispersion term, so can put a state that dispersion binds, as it does a large adsorbed molecule, far too high. The methods' agreement is therefore also counted without it."], "members": [{"member": "Cp", "note": "Its own record lists a doubt. Its path starts with a bond already parted, so its barrier may be only a later part's.", "r²SCAN+rVV10": 0.78, "HSE06-D3(BJ)": 0.77, "rev-vdW-DF2": 0.67, "RPBE": 0.1, "ωB97M-V": 0.81}, {"member": "NMe₂", "note": "Its own record lists a doubt.", "r²SCAN+rVV10": -0.04, "HSE06-D3(BJ)": -0.07, "rev-vdW-DF2": -0.04, "RPBE": -0.39, "ωB97M-V": -0.05}], "agreement": {"margin": 0.03, "all methods but RPBE": {"on_each_member's_sign": {"agree": 2, "disagree": 0}, "on_each_pair's_order": {"agree": 1, "disagree": 0}}, "all methods": {"on_each_member's_sign": {"agree": 2, "disagree": 0}, "on_each_pair's_order": {"agree": 1, "disagree": 0}}, "HSE06-D3(BJ) against r²SCAN+rVV10": {"on_each_member's_sign": {"agree": 2, "disagree": 0}, "on_each_pair's_order": {"agree": 1, "disagree": 0}, "mean_difference": -0.02, "mean_absolute_difference_as_percent_of_the_mean_size": 4.9, "mean_absolute_difference_in_changes_between_members_as_percent_of_their_mean_size": 2.4}, "rev-vdW-DF2 against r²SCAN+rVV10": {"on_each_member's_sign": {"agree": 2, "disagree": 0}, "on_each_pair's_order": {"agree": 1, "disagree": 0}, "mean_difference": -0.055, "mean_absolute_difference_as_percent_of_the_mean_size": 13.4, "mean_absolute_difference_in_changes_between_members_as_percent_of_their_mean_size": 13.4}, "ωB97M-V against r²SCAN+rVV10": {"on_each_member's_sign": {"agree": 2, "disagree": 0}, "on_each_pair's_order": {"agree": 1, "disagree": 0}, "mean_difference": 0.01, "mean_absolute_difference_as_percent_of_the_mean_size": 4.9, "mean_absolute_difference_in_changes_between_members_as_percent_of_their_mean_size": 4.9}, "RPBE against r²SCAN+rVV10": {"on_each_member's_sign": {"agree": 2, "disagree": 0}, "on_each_pair's_order": {"agree": 1, "disagree": 0}, "mean_difference": -0.515, "mean_absolute_difference_as_percent_of_the_mean_size": 125.6, "mean_absolute_difference_in_changes_between_members_as_percent_of_their_mean_size": 40.2}}}]}